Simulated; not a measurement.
{"material": "amorphous SiO₂/largely crystalline HfO₂ with an oxide layer of 75% Ge and 25% Pr", "family": "dipole layers between amorphous silica and largely crystalline hafnia", "design": {"dopant": "Ge", "codopant": "Pr", "share": 25}, "added_cations_1e14_per_cm2": {"Ge": 5.44, "Pr": 1.81}, "method": "Learned potentials made this structure. NEP89 quenched the two films, and PET-MAD relaxed them, and then, with every mass set to 25 u, melted the middle of the stack at 5000 K, held it at 3200 K for 4.5 ps, cooled it to 1400 K in 9 ps and then to 100 K, and relaxed it. r²SCAN in our DFT code at 500 eV (PAW, Γ point, dipole correction) then relaxed it for up to 12 steps, towards 0.12 eV/Å. Atoms tagged 0 stayed where the potentials put them, and those tagged 2 moved as one body. The undoped stacks' and crystalline oxides' values were calculated beforehand in our DFT code, with the same PAW files. A threshold shift is the vacuum step of a blank, which is the same stack with a layer of HfO₂, less this stack's. The learned potential is poor for open 4f shells, so it melted La in place of Pr, and only the DFT relaxation tells the two apart. There Pr is trivalent, with its 4f electrons held in the core, so their levels are left out of the gap.", "check_against_measurements": "This method missed its check: for six elements, differences between mean shifts were 0.32 V off, where 0.25 was allowed and predicting no change gives 0.44. That supports a large change's direction, and not its size. The other quantities are unchecked. No measured shift was compared for Ge. No measured shift was compared for Pr.", "limits": "There is no silicon channel, gate metal or fixed charge, and the layer was put at the interface by hand. The potentials have no explicit long-range electrostatics. PET-MAD's energies favour large dipoles more than r²SCAN's do, so it probably exaggerates differences between layers. The slab's free faces can set its gap. The melt's height is fixed by an assumed volume for each oxide, which the added thickness mostly repeats.", "note": "This is one small glass. Its step scatters from glass to glass by 0.6 to 1.2 V, depending on the layer, so only the mean of many is a prediction. A state's shares are as our DFT code divides it among the atoms, and another division would give other shares.", "caution": "Some of these results are doubtful; see the notes after them.", "zero_of_the_shifts": "The blank only adds HfO₂ to HfO₂, which should shift nothing, yet its vacuum step lies 0.26 ± 0.05 V from that of the stack with no layer, for an unknown cause. So the zero of these shifts is unsure by about that much, and those from the blank were mostly more negative than the measured ones. This layer's mean shift is negative from the blank and positive from the stack with no layer, so the calculation doesn't show which way it moves a threshold.", "threshold_shift_of_all_cells_V": {"mean": -0.194, "standard_error": 0.071, "cells": 126, "mean_from_the_stack_with_no_layer": 0.079}, "r2SCAN": {"vacuum_step_hafnia_less_silica_eV": -1.377, "slab_gap_eV": 4.34, "highest_filled_state_shares": {"O": 0.96, "Si": 0.0, "Hf": 0.04, "Ge": 0.0, "Pr": 0.0}, "lowest_empty_state_shares": {"O": 0.57, "Si": 0.02, "Hf": 0.14, "Ge": 0.15, "Pr": 0.11}, "threshold_shift_V": 0.371, "largest_force_left_eV_per_angstrom": 0.062, "dopants": {"Ge": {"effective_coordination_number": 4.22, "oxygen_bond_angstrom": 1.775, "share_of_its_oxygens_on_Si": 0.14, "share_of_its_oxygens_on_Hf": 0.59}, "Pr": {"effective_coordination_number": 4.39, "oxygen_bond_angstrom": 2.374, "share_of_its_oxygens_on_Si": 0.22, "share_of_its_oxygens_on_Hf": 0.33}}, "Si_O_Si_bridges": 45, "oxygens_on_one_Si": 6, "O_O_bonds": 0}, "structure_from_the_learned_potentials": {"cell_angstrom": [10.5, 10.5, 29.0], "elements": "O Si O Si O O O O O O Si O Si O O O O Si O Si O O O Si O O Si O O O O Si Si Si O O Si O Si O O O O O O O Si Si Si O Si O Si Si O Si O O O O Si O Si Si O O O O O O Si O O Hf O O Hf Hf Hf Hf O Hf O O Hf O Hf Hf Hf Hf O Hf O O O Hf O O Hf Hf O O O O O O O O O O O Hf Hf O O O O O Hf O Hf Hf O Hf Hf O O O Hf O O O O O O O Hf O O O O O O O O Ge O O O Ge O Ge O O O O Ge Ge Pr O O Ge O O O O Pr", "tags": "01110011101001001010010001100110000011100011000111010000011110111111101121121222211212222111122112211222212212121121222121121112222112111112121111111111111111111111111", "positions_angstrom": [[3.092, 1.121, 7.533], [0.119, 9.124, 11.14], [5.427, 5.802, 9.507], [5.98, 8.858, 10.874], [2.183, 6.984, 5.742], [3.866, 6.94, 7.782], [1.622, 2.162, 9.57], [10.17, 7.908, 10.164], [1.731, 9.056, 11.453], [9.058, 6.115, 8.451], [2.922, 9.911, 10.738], [5.565, 9.463, 7.375], [1.804, 0.98, 8.498], [0.468, 5.404, 10.255], [3.583, 2.873, 5.719], [0.832, 9.074, 6.38], [9.386, 2.687, 10.262], [8.568, 6.41, 6.941], [2.255, 10.116, 9.274], [7.041, 9.083, 7.936], [3.903, 4.361, 8.016], [1.652, 5.954, 12.61], [1.005, 6.893, 8.053], [4.42, 4.039, 6.502], [9.868, 6.897, 6.051], [6.365, 7.294, 11.339], [6.882, 1.314, 11.707], [9.535, 0.22, 5.372], [8.294, 2.97, 8.002], [0.604, 1.83, 12.025], [4.345, 9.094, 10.739], [8.001, 0.454, 5.905], [0.483, 0.132, 6.107], [3.167, 1.306, 5.928], [6.786, 10.088, 5.167], [8.024, 4.979, 6.318], [5.869, 3.818, 13.331], [3.01, 9.998, 18.414], [8.09, 4.695, 15.257], [7.524, 7.674, 7.182], [7.779, 2.079, 5.726], [0.487, 0.898, 7.554], [6.879, 9.019, 9.531], [9.153, 3.516, 15.529], [7.997, 10.326, 7.434], [5.934, 3.531, 6.708], [3.774, 6.914, 6.138], [7.97, 3.176, 9.644], [1.959, 2.168, 11.163], [2.949, 5.864, 10.145], [7.532, 3.424, 6.65], [7.507, 4.639, 10.301], [3.947, 5.738, 8.889], [5.308, 9.598, 5.778], [4.627, 8.132, 5.426], [0.841, 7.464, 6.53], [4.285, 0.281, 5.36], [6.88, 2.049, 10.236], [4.125, 0.142, 15.002], [10.093, 0.033, 10.474], [9.741, 1.444, 11.23], [4.343, 5.45, 5.674], [10.426, 6.569, 9.251], [6.283, 5.665, 10.853], [9.054, 6.057, 15.107], [5.36, 8.618, 16.637], [6.055, 2.244, 12.789], [5.566, 4.828, 12.068], [6.377, 10.231, 11.773], [1.712, 0.873, 5.295], [1.837, 5.241, 11.168], [8.445, 1.252, 12.201], [3.855, 3.085, 21.826], [6.772, 8.193, 18.36], [2.658, 4.948, 19.9], [9.056, 8.332, 23.781], [1.513, 8.268, 18.611], [10.353, 3.08, 23.409], [2.441, 8.333, 22.308], [5.105, 3.081, 23.41], [6.576, 10.081, 22.019], [9.135, 1.782, 16.462], [4.779, 4.071, 17.505], [9.105, 6.58, 21.823], [9.451, 10.057, 19.742], [9.056, 1.334, 23.781], [10.352, 6.58, 23.409], [10.354, 10.08, 23.41], [7.69, 1.331, 22.305], [1.35, 4.536, 18.227], [8.077, 6.47, 18.338], [4.019, 3.229, 19.648], [1.508, 10.142, 14.037], [9.105, 10.08, 21.824], [3.807, 8.334, 23.784], [6.727, 4.886, 18.401], [2.486, 8.505, 16.009], [3.806, 4.838, 23.785], [2.44, 4.834, 22.309], [4.169, 6.608, 19.742], [7.296, 4.344, 13.881], [0.997, 4.831, 23.831], [3.806, 1.334, 23.783], [9.056, 4.833, 23.782], [1.328, 6.583, 22.02], [3.107, 6.975, 17.972], [9.106, 3.081, 21.822], [6.249, 8.33, 23.829], [0.107, 1.308, 20.03], [6.578, 3.08, 22.02], [2.612, 8.079, 20.24], [5.104, 10.08, 23.41], [1.59, 1.126, 18.519], [7.958, 8.503, 20.051], [6.248, 1.331, 23.832], [5.564, 6.576, 18.187], [1.327, 3.081, 22.022], [1.327, 10.083, 22.021], [7.691, 4.831, 22.305], [6.203, 10.198, 18.519], [2.44, 1.332, 22.309], [9.473, 6.424, 19.718], [10.472, 8.193, 19.973], [7.69, 8.332, 22.306], [4.454, 10.295, 19.726], [4.058, 6.295, 15.41], [5.278, 4.8, 19.959], [3.855, 10.082, 21.825], [5.104, 6.58, 23.409], [6.576, 6.581, 22.018], [3.856, 6.584, 21.825], [8.719, 0.572, 18.1], [7.462, 8.403, 14.196], [0.998, 8.331, 23.833], [7.899, 1.288, 20.219], [7.785, 3.016, 18.306], [9.298, 2.925, 19.73], [10.489, 4.617, 19.759], [0.027, 2.801, 17.887], [0.998, 1.33, 23.833], [1.646, 0.944, 16.459], [6.248, 4.83, 23.831], [5.167, 8.388, 19.875], [2.938, 1.341, 20.2], [4.694, 3.822, 14.485], [6.999, 1.306, 18.442], [7.09, 1.451, 16.505], [2.338, 3.699, 11.49], [2.572, 2.924, 18.29], [3.989, 7.62, 16.577], [2.243, 4.658, 16.212], [8.521, 7.76, 15.367], [3.04, 0.941, 11.396], [0.53, 6.478, 18.07], [8.002, 4.767, 20.187], [9.324, 0.462, 14.954], [4.064, 4.562, 15.989], [2.524, 10.32, 15.472], [1.322, 6.411, 14.746], [7.014, 4.96, 16.385], [0.427, 9.92, 18.276], [10.32, 9.781, 14.151], [5.379, 1.784, 19.26], [10.245, 8.296, 15.145], [8.032, 8.613, 16.81], [9.885, 9.082, 12.596], [6.326, 10.205, 15.109]]}, "structure_after_r2SCAN": {"cell_angstrom": [10.5, 10.5, 29.0], "elements": "O Si O Si O O O O O O Si O Si O O O O Si O Si O O O Si O O Si O O O O Si Si Si O O Si O Si O O O O O O O Si Si Si O Si O Si Si O Si O O O O Si O Si Si O O O O O O Si O O Hf O O Hf Hf Hf Hf O Hf O O Hf O Hf Hf Hf Hf O Hf O O O Hf O O Hf Hf O O O O O O O O O O O Hf Hf O O O O O Hf O Hf Hf O Hf Hf O O O Hf O O O O O O O Hf O O O O O O O O Ge O O O Ge O Ge O O O O Ge Ge Pr O O Ge O O O O Pr", "tags": "01110011101001001010010001100110000011100011000111010000011110111111101121121222211212222111122112211222212212121121222121121112222112111112121111111111111111111111111", "positions_angstrom": [[3.092, 1.121, 7.533], [0.204, 9.063, 11.014], [5.44, 5.748, 9.489], [6.026, 8.74, 10.844], [2.183, 6.984, 5.742], [3.866, 6.94, 7.782], [1.637, 2.147, 9.571], [10.158, 7.856, 10.105], [1.809, 8.931, 11.297], [9.058, 6.115, 8.451], [2.988, 9.848, 10.655], [5.565, 9.463, 7.375], [1.804, 0.98, 8.498], [0.493, 5.345, 10.223], [3.583, 2.873, 5.719], [0.832, 9.074, 6.38], [9.442, 2.632, 10.263], [8.568, 6.41, 6.941], [2.298, 10.097, 9.209], [7.041, 9.083, 7.936], [3.903, 4.361, 8.016], [1.731, 5.873, 12.567], [1.005, 6.893, 8.053], [4.42, 4.039, 6.502], [9.868, 6.897, 6.051], [6.396, 7.188, 11.304], [6.996, 1.125, 11.599], [9.535, 0.22, 5.372], [8.294, 2.97, 8.002], [0.675, 1.737, 12.014], [4.411, 9.034, 10.662], [8.001, 0.454, 5.905], [0.483, 0.132, 6.107], [3.167, 1.306, 5.928], [6.786, 10.088, 5.167], [8.024, 4.979, 6.318], [6.088, 3.613, 13.171], [3.57, 9.504, 18.158], [8.456, 4.295, 14.957], [7.524, 7.674, 7.182], [7.779, 2.079, 5.726], [0.487, 0.898, 7.554], [6.928, 8.956, 9.517], [9.491, 3.084, 15.159], [7.997, 10.326, 7.434], [5.934, 3.531, 6.708], [3.774, 6.914, 6.138], [8.019, 3.082, 9.63], [2.022, 2.105, 11.152], [2.965, 5.85, 10.141], [7.532, 3.424, 6.65], [7.524, 4.531, 10.268], [3.947, 5.738, 8.889], [5.308, 9.598, 5.778], [4.627, 8.132, 5.426], [0.841, 7.464, 6.53], [4.285, 0.281, 5.36], [6.989, 1.863, 10.132], [4.577, -0.412, 14.641], [10.217, -0.008, 10.357], [9.832, 1.358, 11.181], [4.343, 5.45, 5.674], [10.439, 6.515, 9.233], [6.315, 5.566, 10.816], [9.456, 5.638, 14.871], [5.817, 8.218, 16.458], [6.164, 2.072, 12.612], [5.639, 4.707, 12.035], [6.482, 10.058, 11.77], [1.712, 0.873, 5.295], [1.866, 5.173, 11.133], [8.541, 1.075, 12.126], [4.443, 2.588, 21.571], [7.307, 7.706, 18.128], [3.22, 4.475, 19.672], [9.643, 7.834, 23.526], [2.056, 7.79, 18.378], [10.94, 2.583, 23.154], [3.029, 7.836, 22.053], [5.692, 2.584, 23.155], [7.164, 9.584, 21.763], [9.543, 1.457, 16.276], [5.205, 3.677, 17.342], [9.692, 6.083, 21.568], [10.006, 9.595, 19.47], [9.643, 0.836, 23.525], [10.94, 6.083, 23.153], [10.941, 9.583, 23.154], [8.277, 0.834, 22.05], [1.872, 4.062, 18.038], [8.626, 5.98, 18.052], [4.564, 2.754, 19.397], [1.905, 9.761, 13.822], [9.692, 9.582, 21.568], [4.394, 7.836, 23.529], [7.258, 4.413, 18.161], [2.891, 8.083, 15.803], [4.394, 4.34, 23.53], [3.028, 4.337, 22.054], [4.73, 6.118, 19.496], [7.58, 4.088, 13.599], [1.584, 4.334, 23.576], [4.394, 0.837, 23.528], [9.644, 4.335, 23.526], [1.915, 6.086, 21.765], [3.654, 6.526, 17.732], [9.694, 2.584, 21.567], [6.837, 7.833, 23.574], [0.661, 0.845, 19.749], [7.165, 2.583, 21.765], [3.183, 7.6, 19.991], [5.691, 9.583, 23.155], [2.161, 0.624, 18.271], [8.55, 7.973, 19.789], [6.836, 0.833, 23.576], [6.121, 6.1, 17.968], [1.914, 2.584, 21.766], [1.915, 9.586, 21.766], [8.278, 4.334, 22.05], [6.777, 9.7, 18.366], [3.027, 0.835, 22.054], [10.007, 5.98, 19.454], [11.04, 7.724, 19.733], [8.277, 7.834, 22.051], [5.004, 9.793, 19.484], [4.481, 5.902, 15.202], [5.843, 4.304, 19.737], [4.443, 9.585, 21.57], [5.691, 6.083, 23.154], [7.164, 6.083, 21.763], [4.443, 6.087, 21.57], [9.25, 0.084, 17.836], [7.78, 7.912, 13.933], [1.586, 7.834, 23.578], [8.458, 0.822, 19.962], [8.351, 2.545, 18.028], [9.851, 2.48, 19.48], [11.036, 4.171, 19.563], [0.504, 2.401, 17.621], [1.586, 0.833, 23.578], [2.225, 0.528, 16.231], [6.836, 4.333, 23.576], [5.728, 7.893, 19.652], [3.51, 0.839, 19.947], [5.007, 3.452, 14.375], [7.535, 0.815, 18.216], [7.5, 0.989, 16.331], [2.392, 3.64, 11.461], [3.063, 2.447, 18.084], [4.434, 7.251, 16.32], [2.663, 4.25, 16.059], [8.903, 7.334, 15.065], [3.094, 0.867, 11.338], [1.049, 6.014, 17.803], [8.558, 4.283, 19.922], [9.728, 0.105, 14.825], [4.461, 4.206, 15.855], [2.994, 9.882, 15.199], [1.625, 6.033, 14.75], [7.424, 4.485, 16.143], [0.98, 9.44, 18.022], [10.717, 9.464, 13.996], [5.92, 1.313, 18.994], [10.616, 7.91, 14.871], [8.461, 8.177, 16.526], [10.006, 9.045, 12.472], [6.785, 9.76, 14.908]]}, "notes_on_the_results": {"known_limit": "Where our DFT code holds a lanthanide's 4f shell in the core, it uses pslibrary's PAW files with an added f projector. That projector was set by agreement with VASP, so a repeat in VASP isn't wholly independent. "}, "run_times": ["melt and quench of 2 cells with the learned potential PET-MAD, 64 runs (167 atoms): 2,354 to 7,652 s each on 4 vCPUs (AMD EPYC, Intel Xeon).", "r²SCAN relaxation in our DFT code, 128 runs (167 atoms): 115 to 1,089 s each on 16 vCPUs (AMD EPYC, Intel Xeon).", "HSE06 single point in our DFT code, 4 runs (167 atoms): 449 to 905 s each on 16 vCPUs (AMD EPYC, Intel Xeon)."]}